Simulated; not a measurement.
{"formula": "YMgIr", "space_group": "Pnma", "property": "optical response and colour of a metal", "method": {"name": "r²SCAN", "program": "dft", "known_error": "In our tests on 21 metals, its reflectance near 633 nm missed the measured one by 4 percentage points in the median, but by 19 to 28 in copper, TiN and AuAl₂, and in an earlier test by 38 in VN."}, "notes": ["The spectrum is that of independent particles, without local fields or spin–orbit coupling. The free electrons' damping isn't calculated, but taken as 0.1 eV. The transitions between bands are smeared by 0.1 eV, and their lifetimes, which would smooth peaks and dips, are left out.", "A reflectance is a flat surface's at normal incidence, and the colour is that of its mirror reflection in daylight. They and ε are means over polarisations. The film is free-standing and has that mean ε, and the sunlight is AM1.5G. The sphere is far smaller than the wavelength, and a value for a range is a mean over photon energy. The dip is the lowest clear local minimum from 390 to 750 nm, and its place is only rough.", "The lowest plasmon is taken as the first energy at which ε₁ rises through zero with an ε₂ under 2, or under 5 if that zero is sharp. The strongest peak of energy loss can lie far higher. Over 8 eV ε₁ often grazes zero, so the plasmon can be many eV wide, and another zero could have counted. Its energy hasn't been tested against measurement."], "structure": {"cell": {"a": 7.05, "b": 4.108, "c": 8.47}, "sites": [["Y", "4c", 0.0375, 0.25, 0.1743], ["Mg", "4c", 0.1353, 0.25, 0.5581], ["Ir", "4c", 0.2529, 0.25, 0.8701]], "relaxed_in": "r²SCAN", "starting_structure": "a calculated one from the Open Quantum Materials Database"}, "values": {"unscreened_plasma_energy_of_free_electrons_eV": 3.61, "least_unscreened_plasma_energy_over_polarisations_eV": 3.46, "polarisation_of_plasmon_and_onset": "along b", "lowest_plasmon_eV": 13.03, "interband_onset_eV": null, "reflectance_percent": {"450 nm": 53, "550 nm": 55, "633 nm": 56, "650 nm": 56}, "permittivity_at_633_nm": {"ε1": -1.6, "ε2": 22}, "dip_in_reflectance": {"wavelength_nm": 420, "reflectance_percent": 52}, "interband_ε2": {"0.5 eV": 42, "0.75 eV": 31, "1 eV": 32, "1.25 eV": 30, "1.5 eV": 32, "2 eV": 21, "3 eV": 15, "5 eV": 5.6}, "plasmonic_quality_−ε1/ε2_at_633_nm": 0.07, "colour_CIELAB": {"L*": 79, "a*": 1, "b*": 2, "C*": 2}, "sunlight_absorbed_by_an_opaque_piece_percent": 42, "daylight_through_a_10_nm_film_percent": 23, "width_of_hyperbolic_range_eV": 0.0, "absorption_of_a_small_sphere_in_water_um2_per_um3": {"400 to 700 nm": 15, "700 to 1350 nm": 4.5}, "mean_interband_ε2_from_800_to_2500_nm": 32}, "ground_state": {"method": "r²SCAN", "program": "dft", "energy_above_hull_meV_per_atom": 0, "magnetic_order": "none"}, "notes_on_the_results": {"notes": ["The free electrons' plasma energy is 3.61 eV (3.5 along a, 3.9 along b and 3.5 along c). The plasmon is given for light polarised along b, where the crystal conducts best. That polarisation's ε₁ first rises through zero at 0.78 eV, but with an ε₂ of 28 that is too damped to count as a plasmon. The lowest zero that is sharp, or has little loss, is the plasmon at 13.03 eV.", "For light polarised along b, the ε₂ of the transitions between bands is already over 1 at 0.3 eV, the lowest energy that is looked at, so no onset is given. A clear window, in which it stays under 1 just above the plasmon, is looked for only where the plasmon lies under 5 eV.", "At 633 nm, by axis, ε is 0.78 + 24i along a, −5.2 + 25i along b and −0.33 + 15i along c. Depending on the polarisation, it reflects 56% along a, 61% along b and 50% along c, a contrast of 12 points by the unrounded values.", "The absorption of a small sphere of it in water has no strong, clear peak between 0.5 and 5 eV, but rises to 95 μm² per μm³ by 5 eV. The sphere's plasmon needs ε₁ near −3.5 and a small ε₂.", "From 1.21 eV to 1.71 eV, ε₁ is negative for one polarisation and positive for another, and that is the widest of several such stretches. But to count as hyperbolic it has to be larger in size than ε₂ in both, and no such range is 0.05 eV wide. Within that stretch it comes nearest at 1.51 eV, where ε is 2.6 + 33i along a, 11 + 36i along b and −8.6 + 28i along c."]}, "run_times": {"this_property": ["r²SCAN single point with independent-particle optics (12 atoms, 270 k-points, 191 bands, k·p interpolation between the k-points): 2.7 min on 4 vCPUs (AMD EPYC)."]}}